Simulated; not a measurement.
{"film": "amorphous In–Ga oxide (In:Ga = 1:1)", "defect": "none", "method": "Plane-wave PAW DFT in VASP 6.6.1, with the potentials In_d, Ga_d_GW, Zn, O and H, at 450 eV, in a periodic amorphous cell of about 72 metal atoms, made self-consistent at the one k-point (¼, ¼, ¼). Each run begins with a rough one in PBEsol, which in a charged cell gives a BRMIX warning, as it starts from neutral atoms. Every run is a single point at a structure that r²SCAN relaxed in our DFT code, in a cell that a learned potential had quenched. r²SCAN and LAK are meta-GGAs, and HSE06 is a screened hybrid. A quadrupole coupling, as NMR sees it, is C_Q = eQV_zz/h, where V_zz is the largest principal value in size of the electric field gradient at the nucleus, with the atoms at rest and no spin. η is that tensor's asymmetry, from 0 to 1, and near 1 the sign of C_Q means little. Q is 2.85783 for ²H, −25.58 for ¹⁷O, 772 for ¹¹⁵In, 107 for ⁷¹Ga and 122 for ⁶⁷Zn, in mb (Pyykkö, Mol. Phys. 116, 1328, 2018), the last good to 8%. The cores are frozen, so their polarisation is left out. Semicore r²SCAN frees the s and p shells under the metals' d shells, with their _sv_GW potentials at 520 eV. In, Ga and Zn count as bonded to O within 2.65, 2.35 and 2.5 Å, and to H within 2.45, 2.2 and 2.25, and H to O within 1.3.", "film's_making": "The film is modelled by 8 cubic, periodic and stoichiometric cells of 180 atoms, with no surface and no hydrogen of their own. A learned potential cooled each from a melt, at 10 K/ps from 1,900 to 700 K, at no pressure. r²SCAN relaxed the cells to zero pressure, though a cube keeps a shear stress of about 1 GPa, and aged them: it put a vacancy (neutral, and +2) or a proton at each O, or a hydride beside each metal atom, relaxed, undid that and relaxed again, and kept any form that was over 0.04 eV lower with no O–O or metal–metal bond. A wider search can still find lower ones. A sputtered or ALD film isn't made so, and its structure may differ.", "known_errors": "Against PySCF's r²SCAN with all electrons in 11 small molecules, the gradients at In, Ga and Zn were on average 10 to 12% too small with the usual potentials, and 2 to 4% with semicore ones, which free the next s and p shells. With either they were about 4% too small at O, and 3% too large at H. In four cells of amorphous InGaZnO₄, semicore potentials raised In's by 10%, Ga's by 9% and Zn's by 4%. No value here is corrected for that. In five defects' cells with the usual potentials, a cutoff of 600 eV or four k-points moved an element's in r²SCAN by under 1% on average. No larger cell was tried, and no second code has repeated a film.", "lab_check": "Against seven measured couplings of Zn, Ga and O in crystalline oxides and hydroxides, r²SCAN's median miss was 20%, which misses our bar of 15%, LAK's 20% and HSE06's 18%. r²SCAN's were 20 to 26% too small at three Ga, 43% at the one Zn, and up to 17% too large at three O. With semicore potentials, which we tried afterwards, its median miss was 18%. We found none at In or H, or in a film.", "series": "Quadrupole couplings: perfect cells of amorphous In–Ga oxide (In:Ga = 1:1)", "cell": {"name": "cell 7", "atoms": "In36 Ga36 O108", "side_Å": 13.26, "film's_density_g/cm³": 6.02}, "¹¹⁵In": {"columns": "the atom (and its neighbours), its shortest and longest bonds in Å, C_Q in MHz in r²SCAN, LAK, HSE06 and semicore r²SCAN, and η in r²SCAN", "rows": ["0 (6 O) 2.05 2.43 -378 -375 -399 -393 0.41", "1 (4 O) 2.04 2.11 -322 -319 -344 -356 0.46", "2 (6 O) 2.07 2.45 209 207 218 217 0.64", "3 (6 O) 2.06 2.49 342 337 358 373 0.52", "4 (5 O) 2.07 2.19 130 126 136 141 0.75", "5 (6 O) 2.13 2.36 -191 -189 -200 -211 0.65", "6 (6 O) 2.01 2.56 -500 -497 -529 -519 0.11", "7 (5 O) 2.03 2.32 -131 -130 -137 -152 0.23", "8 (5 O) 2.07 2.18 216 214 227 241 0.76", "9 (6 O) 2.10 2.40 -144 -144 -151 -155 0.44", "10 (5 O) 2.03 2.32 166 166 175 181 0.23", "11 (5 O) 2.01 2.17 -169 -168 -178 -183 0.83", "12 (6 O) 2.07 2.38 -158 -157 -166 -162 0.27", "13 (6 O) 2.11 2.44 212 210 223 231 0.76", "14 (5 O) 2.07 2.21 180 177 187 199 0.15", "15 (5 O) 2.03 2.49 256 252 269 288 0.50", "16 (6 O) 2.13 2.28 128 124 136 143 0.48", "17 (6 O) 2.04 2.39 260 259 272 279 0.18", "18 (6 O) 2.11 2.28 112 109 118 132 0.35", "19 (6 O) 2.10 2.25 60 60 64 66 0.54", "20 (5 O) 2.06 2.20 253 249 266 287 0.55", "21 (6 O) 2.03 2.23 115 113 122 117 0.95", "22 (5 O) 2.04 2.32 -412 -409 -435 -435 0.58", "23 (6 O) 2.07 2.53 285 283 298 303 0.63", "24 (5 O) 2.11 2.24 238 234 250 270 0.30", "25 (6 O) 2.10 2.34 -151 -150 -159 165 0.96", "26 (5 O) 2.09 2.19 240 236 253 267 0.80", "27 (6 O) 2.09 2.35 -198 -197 -208 -207 0.19", "28 (5 O) 2.07 2.28 159 156 165 178 0.81", "29 (5 O) 2.08 2.24 233 229 246 263 0.95", "30 (5 O) 2.05 2.48 218 215 231 238 0.70", "31 (5 O) 2.01 2.45 -278 -276 -296 -304 0.16", "32 (5 O) 2.02 2.21 365 360 384 404 0.93", "33 (6 O) 2.06 2.29 72 72 75 85 0.58", "34 (6 O) 2.05 2.43 -202 -200 -213 -224 0.65", "35 (6 O) 2.07 2.33 133 132 139 148 0.77"], "mean_size_of_C_Q_MHz": {"all": {"r²SCAN": 217, "LAK": 215, "HSE06": 229, "semicore r²SCAN": 237}, "the 16 with 5 O": {"r²SCAN": 228, "LAK": 225, "HSE06": 240, "semicore r²SCAN": 252}, "the 19 with 6 O": {"r²SCAN": 203, "LAK": 201, "HSE06": 213, "semicore r²SCAN": 217}}}, "⁷¹Ga": {"columns": "the atom (and its neighbours), its shortest and longest bonds in Å, C_Q in MHz in r²SCAN, LAK, HSE06 and semicore r²SCAN, and η in r²SCAN", "rows": ["36 (4 O) 1.79 1.86 18.7 18.7 19.4 20.6 0.34", "37 (4 O) 1.83 1.92 16.8 17.0 17.2 18.1 0.95", "38 (5 O) 1.85 2.10 -17.9 -18.1 -18.4 -19.2 0.88", "39 (4 O) 1.82 1.89 12.6 12.8 13.2 13.6 0.56", "40 (4 O) 1.81 1.87 17.4 17.5 18.2 18.7 0.66", "41 (5 O) 1.89 2.04 11.4 11.6 11.8 12.5 0.47", "42 (4 O) 1.82 2.01 23.9 24.2 24.8 25.8 0.58", "43 (4 O) 1.80 1.87 -19.2 -19.3 -20.0 -20.9 0.66", "44 (4 O) 1.84 1.95 16.8 16.9 17.5 18.4 0.85", "45 (4 O) 1.84 1.87 7.8 7.8 8.1 8.7 0.93", "46 (5 O) 1.88 1.98 8.3 8.3 8.7 8.8 0.83", "47 (4 O) 1.85 1.91 32.7 32.8 33.6 35.8 0.40", "48 (5 O) 1.87 2.11 -28.0 -28.4 -28.8 -30.0 0.46", "49 (4 O) 1.82 1.88 10.4 10.4 10.8 11.1 0.44", "50 (4 O) 1.85 1.90 12.6 12.7 12.9 14.0 0.86", "51 (5 O) 1.88 2.27 -17.2 -17.4 -17.8 -18.6 0.84", "52 (4 O) 1.81 1.88 15.5 15.7 16.1 17.0 0.74", "53 (5 O) 1.84 2.04 7.4 7.5 7.7 7.7 0.11", "54 (4 O) 1.83 1.89 14.3 14.3 14.7 15.6 0.48", "55 (5 O) 1.89 2.00 -21.6 -21.7 -22.3 -23.2 0.48", "56 (5 O) 1.89 1.98 23.8 23.9 24.5 25.8 0.15", "57 (4 O) 1.84 1.92 -20.4 -20.4 -21.2 -21.5 0.81", "58 (4 O) 1.81 1.88 19.1 19.1 19.7 20.4 0.41", "59 (4 O) 1.81 1.89 17.9 17.8 18.5 19.4 0.43", "60 (4 O) 1.85 1.89 -10.4 -10.5 -10.9 -11.7 0.85", "61 (5 O) 1.81 2.11 -31.8 -31.9 -33.0 -34.1 0.60", "62 (4 O) 1.82 1.90 -14.4 -14.4 -14.9 -15.7 0.79", "63 (4 O) 1.82 1.87 12.0 11.9 12.3 13.2 0.08", "64 (4 O) 1.85 1.90 15.4 15.5 16.0 16.9 0.32", "65 (4 O) 1.82 1.86 -11.6 -11.6 -12.1 -12.9 0.30", "66 (5 O) 1.90 1.99 19.8 19.9 20.5 21.2 0.39", "67 (4 O) 1.84 1.89 15.5 15.3 15.9 17.0 0.37", "68 (4 O) 1.83 1.92 16.0 16.2 16.7 17.3 0.67", "69 (4 O) 1.84 1.94 22.2 22.3 22.8 24.2 0.96", "70 (5 O) 1.88 1.97 12.7 12.8 13.2 14.0 0.32", "71 (4 O) 1.79 1.91 20.8 20.8 21.6 22.5 0.75"], "mean_size_of_C_Q_MHz": {"all": {"r²SCAN": 17.1, "LAK": 17.1, "HSE06": 17.7, "semicore r²SCAN": 18.5}, "the 25 with 4 O": {"r²SCAN": 16.6, "LAK": 16.6, "HSE06": 17.2, "semicore r²SCAN": 18.0}, "the 11 with 5 O": {"r²SCAN": 18.2, "LAK": 18.3, "HSE06": 18.8, "semicore r²SCAN": 19.5}}}, "¹⁷O": {"columns": "the atom (and its neighbours), its shortest and longest bonds in Å, C_Q in MHz in r²SCAN, LAK, HSE06 and semicore r²SCAN, and η in r²SCAN", "rows": ["72 (In2Ga2) 1.99 2.23 1.99 1.77 2.18 1.97 0.80", "73 (In2Ga) 1.93 2.11 5.06 4.68 5.30 5.06 0.53", "74 (In3Ga) 1.85 2.34 -2.60 -2.47 -2.69 -2.61 0.73", "75 (In2Ga) 1.81 2.03 4.89 4.44 5.18 4.90 0.54", "76 (Ga3) 1.88 1.93 5.06 4.70 5.28 5.07 0.35", "77 (In2Ga2) 1.89 2.22 -1.76 -1.67 -1.82 -1.76 0.72", "78 (In3) 2.05 2.13 5.04 4.64 5.33 5.03 0.55", "79 (In2Ga2) 1.86 2.44 -2.86 -2.72 -2.93 -2.87 0.30", "80 (In3Ga) 1.88 2.36 3.91 3.69 4.04 3.91 0.68", "81 (In2Ga) 1.82 2.12 4.79 4.49 4.97 4.79 0.26", "82 (In2Ga) 1.88 2.32 7.25 6.89 7.45 7.24 0.23", "83 (InGa2) 1.85 2.11 6.15 5.76 6.39 6.16 0.28", "84 (In3) 2.10 2.18 5.75 5.40 5.99 5.73 0.73", "85 (In2Ga) 1.83 2.14 4.25 3.94 4.46 4.26 0.59", "86 (In2Ga) 1.82 2.11 5.67 5.24 5.93 5.67 0.47", "87 (InGa2) 1.82 2.11 5.06 4.71 5.27 5.06 0.48", "88 (In2Ga) 1.83 2.17 4.43 4.03 4.71 4.43 0.93", "89 (InGa2) 1.79 2.09 4.86 4.41 5.13 4.86 0.21", "90 (InGa2) 1.83 2.24 5.36 4.99 5.58 5.38 0.58", "91 (In2Ga) 1.81 2.18 6.64 6.15 6.90 6.63 0.05", "92 (In3Ga) 1.88 2.36 -2.29 -2.21 -2.34 -2.30 0.79", "93 (In3) 2.08 2.13 5.99 5.57 6.28 5.97 0.55", "94 (InGa2) 1.88 2.27 6.70 6.29 6.94 6.71 0.09", "95 (InGa2) 1.85 2.09 5.69 5.32 5.92 5.70 0.56", "96 (In2Ga) 2.00 2.13 3.69 3.47 3.87 3.68 0.50", "97 (In3) 2.01 2.22 4.16 3.79 4.37 4.17 0.58", "98 (InGa2) 1.86 2.10 4.94 4.63 5.15 4.95 0.05", "99 (Ga3) 1.89 1.98 6.02 5.62 6.25 6.04 0.40", "100 (InGa2) 1.83 2.02 5.18 4.74 5.47 5.19 0.29", "101 (In3Ga) 1.87 2.31 2.02 1.81 2.17 2.01 0.54", "102 (In2Ga2) 1.85 2.49 3.48 3.19 3.69 3.49 0.52", "103 (In2Ga) 1.82 2.09 4.50 4.13 4.75 4.50 0.26", "104 (Ga3) 1.84 2.27 4.49 4.23 4.65 4.52 0.24", "105 (In2Ga2) 1.84 2.53 -3.67 -3.51 -3.79 -3.68 0.68", "106 (In2Ga) 1.83 2.16 6.15 5.74 6.41 6.14 0.27", "107 (In2Ga) 1.85 2.16 5.70 5.34 5.95 5.71 0.07", "108 (In2Ga) 1.80 2.24 4.75 4.46 4.96 4.75 0.21", "109 (InGa2) 1.81 2.12 5.40 5.04 5.60 5.41 0.33", "110 (InGa2) 1.81 2.27 3.85 3.55 4.06 3.87 0.28", "111 (In2Ga) 1.86 2.18 5.03 4.61 5.33 5.04 0.48", "112 (In3Ga) 1.90 2.29 2.02 1.91 2.12 2.02 0.23", "113 (In2Ga2) 1.97 2.28 -3.56 -3.46 -3.61 -3.56 0.54", "114 (In4) 2.11 2.35 1.52 1.41 1.60 1.50 0.26", "115 (In4) 2.15 2.30 2.78 2.58 2.90 2.78 0.68", "116 (Ga3) 1.85 2.04 4.64 4.31 4.87 4.65 0.62", "117 (InGa2) 1.86 2.19 6.36 5.94 6.61 6.36 0.40", "118 (In2Ga) 1.83 2.18 2.98 2.80 3.13 2.99 0.39", "119 (InGa2) 1.89 2.12 4.76 4.46 4.96 4.76 0.35", "120 (In3Ga) 1.88 2.56 3.71 3.54 3.82 3.71 0.29", "121 (In2Ga2) 1.90 2.31 2.97 2.93 2.92 2.95 0.39", "122 (InGa2) 1.84 2.15 5.24 4.84 5.46 5.25 0.69", "123 (InGa2) 1.87 2.12 4.01 3.81 4.17 4.01 0.42", "124 (InGa2) 1.84 2.11 5.95 5.50 6.20 5.96 0.53", "125 (Ga3) 1.85 2.05 5.18 4.87 5.37 5.19 0.69", "126 (In2Ga) 1.85 2.22 4.55 4.20 4.81 4.55 0.33", "127 (In3) 2.07 2.11 4.19 3.79 4.49 4.19 0.39", "128 (InGa2) 1.83 2.24 3.72 3.50 3.86 3.74 0.57", "129 (In3Ga) 1.84 2.32 -1.98 -1.87 -2.09 -2.00 0.65", "130 (In2Ga) 1.79 2.17 5.43 4.99 5.69 5.42 0.38", "131 (In3) 2.10 2.14 5.26 4.89 5.56 5.26 0.09", "132 (In2Ga2) 1.92 2.48 3.39 3.21 3.52 3.38 0.59", "133 (In3Ga) 1.93 2.33 2.91 2.85 2.95 2.89 0.58", "134 (Ga3) 1.89 1.92 6.31 5.94 6.48 6.31 0.22", "135 (In2Ga) 1.81 2.17 5.42 5.02 5.64 5.42 0.60", "136 (InGa2) 1.85 2.18 2.53 2.34 2.63 2.54 0.92", "137 (In3Ga) 1.89 2.49 -2.26 -2.22 -2.27 -2.27 0.59", "138 (In2Ga) 1.87 2.13 4.35 4.04 4.56 4.34 0.30", "139 (InGa2) 1.83 2.07 5.57 5.23 5.77 5.57 0.36", "140 (In2Ga) 1.82 2.23 -5.23 -4.94 -5.44 -5.22 0.94", "141 (InGa2) 1.87 2.14 3.72 3.44 3.96 3.73 0.87", "142 (In2Ga) 1.89 2.19 4.40 4.04 4.66 4.41 0.47", "143 (InGa2) 1.84 2.18 4.70 4.39 4.89 4.71 0.77", "144 (In2Ga) 1.84 2.14 5.29 4.83 5.60 5.28 0.71", "145 (In2Ga) 1.90 2.05 2.03 1.80 2.20 2.02 0.28", "146 (In2Ga) 1.84 2.11 4.16 3.88 4.36 4.15 0.74", "147 (In2Ga) 1.88 2.13 6.48 6.04 6.74 6.47 0.51", "148 (InGa2) 1.87 2.17 -3.93 -3.82 -4.01 -3.93 0.66", "149 (InGa2) 1.83 2.10 5.11 4.82 5.28 5.12 0.38", "150 (InGa2) 1.82 2.11 5.61 5.23 5.85 5.61 0.30", "151 (In3) 2.04 2.10 5.02 4.56 5.36 5.00 0.53", "152 (Ga3) 1.87 2.01 5.05 4.85 5.16 5.07 0.30", "153 (InGa2) 1.84 2.23 4.96 4.58 5.21 4.96 0.30", "154 (In2Ga) 1.86 2.20 5.39 4.94 5.67 5.39 0.79", "155 (In3Ga) 1.87 2.39 -3.36 -3.27 -3.40 -3.36 0.84", "156 (In2Ga) 1.87 2.19 4.77 4.43 5.02 4.77 0.69", "157 (In2Ga) 1.81 2.17 4.39 3.96 4.68 4.39 0.60", "158 (In3Ga) 1.88 2.32 -2.97 -2.76 -3.12 -2.97 0.48", "159 (InGa2) 1.84 2.18 4.73 4.35 4.96 4.74 0.84", "160 (In4) 2.07 2.21 1.79 1.60 1.90 1.75 0.22", "161 (In2Ga) 1.93 2.17 6.02 5.63 6.24 6.02 0.47", "162 (In2Ga2) 1.88 2.45 3.01 2.83 3.12 3.01 0.18", "163 (InGa3) 1.91 2.45 -3.46 -3.33 -3.55 -3.47 0.88", "164 (Ga3) 1.85 1.95 7.17 6.82 7.34 7.19 0.19", "165 (In3Ga) 1.86 2.43 -2.62 -2.46 -2.71 -2.62 0.93", "166 (Ga3) 1.84 1.98 4.48 4.29 4.59 4.49 0.66", "167 (In2Ga) 1.85 2.10 4.06 3.67 4.35 4.06 0.20", "168 (InGa2) 1.91 2.11 4.19 3.97 4.30 4.20 0.41", "169 (In3Ga) 1.97 2.27 1.17 1.12 1.18 1.18 0.53", "170 (In4) 2.07 2.28 -2.79 -2.57 -2.93 -2.76 0.40", "171 (In2Ga) 1.86 2.06 5.41 4.97 5.66 5.41 0.10", "172 (In3Ga) 1.96 2.25 -1.79 -1.68 -1.86 -1.78 0.27", "173 (In3) 2.03 2.10 4.65 4.14 5.01 4.64 0.61", "174 (In2Ga2) 1.87 2.33 3.62 3.49 3.72 3.62 0.89", "175 (InGa2) 1.84 2.10 4.69 4.40 4.86 4.69 0.27", "176 (In2Ga) 1.81 2.10 4.94 4.57 5.17 4.95 0.51", "177 (InGa2) 1.87 2.18 -4.47 -4.27 4.61 -4.49 0.98", "178 (InGa2) 1.94 2.04 5.71 5.36 5.91 5.71 0.58", "179 (In2Ga) 1.83 2.11 3.72 3.36 3.99 3.72 0.28"], "mean_size_of_C_Q_MHz": {"all": {"r²SCAN": 4.37, "LAK": 4.07, "HSE06": 4.56, "semicore r²SCAN": 4.37}, "the 79 with 3 metals": {"r²SCAN": 4.98, "LAK": 4.63, "HSE06": 5.2, "semicore r²SCAN": 4.98}, "the 29 with 4 metals": {"r²SCAN": 2.7, "LAK": 2.56, "HSE06": 2.79, "semicore r²SCAN": 2.7}}}, "run_times": ["r²SCAN ground state, with core levels and field gradients, in VASP (180 atoms): 663 s on 16 vCPUs (AMD EPYC).", "LAK ground state, with core levels and field gradients, in VASP (180 atoms): 903 s on 16 vCPUs (AMD EPYC).", "HSE06 ground state, with core levels and field gradients, in VASP (180 atoms): 4,305 s on 16 vCPUs (AMD EPYC).", "semicore r²SCAN ground state, with core levels and field gradients, in VASP (180 atoms): 4,213 s on 16 vCPUs (AMD EPYC)."]}